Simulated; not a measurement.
{"formula": "PuZnPO", "space_group": "R-3m", "property": "electric field gradients and quadrupole couplings", "method": {"name": "r²SCAN", "program": "dft", "known_error": "In our tests on 74 crystals, none a known magnet or with a U, 83 quadrupole couplings lay typically 10% from the measured ones, but small ones can be far off, and in four salts with nearly degenerate d orbitals Fe's Mössbauer splittings were mostly 1.6 to 3 times too large."}, "notes": ["The gradients are for atoms at rest. Vzz is the tensor's principal value of largest size. A coupling is the size of eQVzz/h, for the isotope's tabulated quadrupole moment Q (Stone, IAEA, INDC(NDS)-0833, 2021).", "Spin–orbit coupling is left out, which can move the gradients at and beside Pu. In our tests it moved some heavy elements' by next to nothing, and Bi's in Bi₂Se₃ by over half.", "The gradients are those of the magnetic state, whose order, uneven filling of the orbitals or slight distortion can give a site a gradient or an asymmetry that the structure's symmetry forbids. Where it makes a site's atoms differ, the largest is given. An NQR line leaves out the hyperfine field of that order, which would split it.", "The remaining notes are on the crystal's structure and ground state.", "A partly filled 5f shell has several states in r²SCAN, and a calculation can end in one that is up to 0.1 eV per atom above the lowest, with another gap and another ranking of the magnetic orders.", "r²SCAN puts the filled 5f levels of plutonium too high and the empty ones too low, so the real gap may be much wider than r²SCAN's.", "The ground state's two gaps alone don't show whether spin–orbit coupling has inverted the bands.", "r²SCAN can choose the wrong magnetic order, or give one to a crystal that really has none."], "caution": "The crystal's structure or ground state is in some doubt; see the notes after the results.", "structure": {"cell": {"a": 3.947, "c": 30.783}, "sites": [["Pu", "6c", 0, 0, 0.1183], ["Zn", "6c", 0, 0, 0.3036], ["P", "6c", 0, 0, 0.3861], ["O", "6c", 0, 0, 0.1941]], "relaxed_in": "r²SCAN", "starting_structure": "a calculated one, made by putting other elements into a structure from the Materials Project or the Crystallography Open Database and relaxing it with the learned potential PET-OMat"}, "values": {"sites": {"Pu": {"Vzz_1e21_V_per_m2": null}, "Zn": {"Vzz_1e21_V_per_m2": 3.08, "asymmetry": 0.08, "Vzz_axis": "along c (towards a neighbouring P)", "isotope": "67Zn", "quadrupole_coupling_size_MHz": 9.07, "highest_NQR_line_MHz": 2.72}, "P": {"Vzz_1e21_V_per_m2": 0.57, "asymmetry": 0.4}, "O": {"Vzz_1e21_V_per_m2": -0.82, "asymmetry": 0.66, "isotope": "17O", "quadrupole_coupling_size_MHz": 0.51, "highest_NQR_line_MHz": 0.143}}}, "ground_state": {"method": "r²SCAN", "program": "dft", "energy_above_hull_meV_per_atom": 0, "magnetic_order": "antiferromagnetic"}, "notes_on_the_results": {"notes": ["In 10²¹ V/m², Vzz comes out as +13.7 (asymmetry 0.44) at Pu. That isn't given as a value, since the f shell may be partly filled, and this calculation can't be relied on for which of its orbitals are filled.", "The remaining notes are on the crystal's structure and ground state.", "The ground state's moments on plutonium are the spins alone, without the orbital moments that spin–orbit coupling brings. The real moments on plutonium, and their order, may be quite different, or they may vanish.", "In its magnetic order, a distortion strains the crystal by up to 0.6% and shifts atoms by up to 0.02 Å, which is averaged out in the structure that is given."]}, "run_times": {"this_property": ["r²SCAN single point with electric field gradients (16 atoms, 144 k-points, spin-polarised): 43 s on 16 vCPUs (AMD EPYC)."]}}